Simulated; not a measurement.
{"formula": "ScSe2", "space_group": "C2/m", "property": "point defect", "of": {"defect": "As on Se's site", "site": ["Se", "4i", 0.459, 0, 0.7884]}, "method": {"name": "DD-RSH-CAM supercell at one k-point, with the atoms held where r²SCAN left them after a search in PBEsol, and corrected for its size", "program": "VASP 6.6.1, with our DFT code for the band gap and the permittivities, our DFT code for the step to the valence-band top, and pydefect 0.10.1 for the correction", "known_error": "Four deep acceptors' levels were 0.4 to 1.2 eV deeper than measured. Any check of this hybrid's levels against measurement, here or in the notes, used r²SCAN's step from the supercell's highest filled level to the valence-band top. None was repeated with the hybrid's own step, which is used here. That step is calculated in our DFT code, and is taken to be the same in VASP."}, "notes": ["Charges from +1 to −1 were calculated, in a supercell of 48 atoms whose images lie 9.5 Å apart. There, at one mean-value k-point, away from Γ, VASP relaxed eleven defect structures with PBEsol, and then, with r²SCAN, the best at each charge that the defect held. A relaxation stops, often at its first step in the second functional, once it is predicted to gain under 4 meV more in the first or 8 meV in the second, and that gain is counted. One that runs out of steps may have up to 50 meV left. The size correction (after Kumagai and Oba) uses a static permittivity of 12 to 24 by axis. Of two sites it is on the one that is lowest at a charge of −1, by 0.32 eV in PBEsol. Its other charges were started only there, and on another site its levels may differ.", "Only the nearest neighbours are listed, so longer bonds may be left out."], "caution": "Some of these results are doubtful; see the notes after them.", "structure": {"cell": {"a": 14.258, "b": 3.891, "c": 5.368, "beta": 99.61}, "sites": [["Sc", "4i", 0.1761, 0, 0.2168], ["Se", "4i", 0.1872, 0, 0.7228], ["Se", "4i", 0.459, 0, 0.7884]], "relaxed_in": "r²SCAN", "starting_structure": "a calculated one from the Alexandria database"}, "values": {"host_band_gap_eV": 1.08, "stable_charges": [1, 0, -1], "transition_levels": [{"charges": "+1/0", "above_valence_band_eV": null, "below_conduction_band_eV": null}, {"charges": "0/-1", "above_valence_band_eV": 0.86, "below_conduction_band_eV": 0.21}]}, "ground_state": {"method": "r²SCAN", "program": "our DFT code", "energy_above_hull_meV_per_atom": 58, "magnetic_order": "none"}, "notes_on_the_results": {"notes": ["VASP then ran DD-RSH-CAM on four of the defect's structures and on the perfect cell, with the atoms held. Those are the states that were stable in r²SCAN or might become so, and the hybrid hasn't tested any other charge. The valence-band top is the perfect cell's highest level, moved by DD-RSH-CAM's own step from its k-point to the true top, and the gap of 1.1 eV is DD-RSH-CAM's by our DFT code. The step from the perfect cell's highest filled level to the valence-band top is 0.40 eV, by two DD-RSH-CAM runs in our DFT code on r²SCAN's structures: the perfect supercell at its one k-point, and the crystal's own cell on a k-mesh. Having only one k-point shifts that level, usually downwards through the exact exchange, and counting the step from it cancels that error. DD-RSH-CAM's share of exact exchange falls from 100% at short range to 11% at long range, which is the inverse of the crystal's electronic permittivity, and is half way between at 0.4 Å.", "As the Fermi level rises through the gap, the defect's charge goes from +1 to 0, then −1. (0/−1) lies 0.86 eV above the valence-band top and 0.21 eV below the conduction-band bottom.", "At a charge of −1, it has 2 Se at 2.42 Å and 2 Sc at 2.80 Å, where Se had 1 Se at 2.38 Å and 2 Sc at 2.73 Å, and lies 0.3 Å off the site, and one Se atom has moved 0.8 Å towards the defect's site. At a charge of 0, with one unpaired electron and 53% of the atoms' spin on one As, it has 1 Se at 2.35 Å and 2 Sc at 2.73 Å, where Se had 1 Se at 2.38 Å and 2 Sc at 2.73 Å. At a charge of +1, it has 2 Se at 2.37 to 2.78 Å and 2 Sc at 2.77 Å, where Se had 1 Se at 2.38 Å and 2 Sc at 2.73 Å, and lies 0.4 Å off the site.", "Not every starting structure settled in the search for a distortion that traps a hole at a charge of −1, so a lower state at a charge of 0 may have been missed.", "With two or more holes, this defect may have a lower structure than the search found, since the atoms around it can then bond or move in more ways than were tried. So the values that this is likeliest to change aren't given, and the others are for the structures that were found.", "The remaining notes are on the crystal's structure and ground state.", "In r²SCAN, a gap as narrow as this crystal's is often half the real one, or less."]}, "run_times": {"this_property": ["Our DFT code, r²SCAN DFPT permittivity and Born charges with their ground state (6 atoms, 162 k-points, further k-points of its own for the field's response): 27 s on 16 vCPUs (AMD EPYC).", "Our DFT code, RPA@r²SCAN dielectric matrix at one q-point with its ground state (6 atoms, 6 k-points, 1,318 empty bands, 150 eV screening cutoff): 20 s on 16 vCPUs (Intel Xeon).", "Our DFT code, DD-RSH-CAM single point (6 atoms, 135 k-points): 61 s on 16 vCPUs (AMD EPYC).", "Our DFT code, DD-RSH-CAM's screened stand-in single point with band energies (6 atoms, 135 k-points, bands at 6 k-points): 2.5 min on 16 vCPUs (AMD EPYC).", "Our DFT code, r²SCAN single point (6 atoms, 72 k-points): 6 s on 4 vCPUs (AMD EPYC).", "Our DFT code, HSE06 single point with band energies (6 atoms, 135 k-points, bands at 6 k-points): 2.0 min on 16 vCPUs (AMD EPYC).", "Our DFT code, r²SCAN single point with band energies (6 atoms, 144 k-points, bands at 4 k-points): 7 s on 4 vCPUs (AMD EPYC).", "Our DFT code, r²SCAN DFPT Γ-point phonons, permittivity and Born charges with their ground state (6 atoms, 162 k-points, further k-points of its own for the field's response): 33 s on 16 vCPUs (AMD EPYC).", "pydefect, finite-size charge corrections, 21 runs: 2 to 4 s each on 4 vCPUs (AMD EPYC), summing to 57 s.", "Our DFT code, DD-RSH-CAM single point of the perfect supercell for the step to the valence-band top (48 atoms, 1 k-point): 40 s on 16 vCPUs (Intel Xeon).", "Our DFT code, DD-RSH-CAM single point with band edges for the step to the valence-band top (6 atoms, 140 k-points): 28 s on 16 vCPUs (Intel Xeon).", "Its runs, timed or not, include those on the perfect crystal, and the semilocal search for the defect's structures."]}}